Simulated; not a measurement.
{"formula": "Y6RhAu5", "space_group": "Immm", "property": "optical response and colour of a metal", "method": {"name": "r²SCAN", "program": "dft", "known_error": "In our tests on 21 metals, its reflectance near 633 nm missed the measured one by 4 percentage points in the median, but by 19 to 28 in copper, TiN and AuAl₂, and in an earlier test by 38 in VN."}, "notes": ["The spectrum is that of independent particles, without local fields or spin–orbit coupling. The free electrons' damping isn't calculated, but taken as 0.1 eV. The transitions between bands are smeared by 0.1 eV, and their lifetimes, which would smooth peaks and dips, are left out.", "A reflectance is a flat surface's at normal incidence, and the colour is that of its mirror reflection in daylight. They and ε are means over polarisations. The film is free-standing and has that mean ε, and the sunlight is AM1.5G. The sphere is far smaller than the wavelength, and a value for a range is a mean over photon energy.", "r²SCAN puts the filled d bands of Au too high, so any transitions from them begin too low, in a true metal by some tenths of an eV.", "The lowest plasmon is taken as the first energy at which ε₁ rises through zero with an ε₂ under 2, or under 5 if that zero is sharp. The strongest peak of energy loss can lie far higher. Over 8 eV ε₁ often grazes zero, so the plasmon can be many eV wide, and another zero could have counted. Its energy hasn't been tested against measurement."], "structure": {"cell": {"a": 5.021, "b": 7.166, "c": 15.043}, "sites": [["Y", "4g", 0, 0.2423, 0], ["Y", "8l", 0, 0.2542, 0.3364], ["Rh", "2b", 0, 0.5, 0.5], ["Au", "2c", 0.5, 0.5, 0], ["Au", "4i", 0, 0, 0.1673], ["Au", "4j", 0.5, 0, 0.3355]], "relaxed_in": "r²SCAN", "starting_structure": "a calculated one from the Alexandria database"}, "values": {"unscreened_plasma_energy_of_free_electrons_eV": 4.77, "least_unscreened_plasma_energy_over_polarisations_eV": 4.24, "polarisation_of_plasmon_and_onset": "along b", "lowest_plasmon_eV": 12.02, "interband_onset_eV": null, "reflectance_percent": {"450 nm": 33, "550 nm": 36, "633 nm": 46, "650 nm": 52}, "permittivity_at_633_nm": {"ε1": -2.7, "ε2": 5.4}, "interband_ε2": {"0.5 eV": 70, "0.75 eV": 31, "1 eV": 18, "1.25 eV": 10, "1.5 eV": 6.6, "2 eV": 5.3, "3 eV": 6.7, "5 eV": 8.1}, "plasmonic_quality_−ε1/ε2_at_633_nm": 0.51, "colour_CIELAB": {"L*": 67, "a*": 6, "b*": 5, "C*": 8}, "sunlight_absorbed_by_an_opaque_piece_percent": 38, "daylight_through_a_10_nm_film_percent": 53, "width_of_hyperbolic_range_eV": 0.0, "absorption_of_a_small_sphere_in_water_um2_per_um3": {"400 to 700 nm": 30, "700 to 1350 nm": 6.7}, "mean_interband_ε2_from_800_to_2500_nm": 23}, "ground_state": {"method": "r²SCAN", "program": "dft", "energy_above_hull_meV_per_atom": 45, "magnetic_order": "none"}, "notes_on_the_results": {"notes": ["The free electrons' plasma energy is 4.77 eV (4.8 along a, 5.2 along b and 4.2 along c). The plasmon is given for light polarised along b, where the crystal conducts best. That polarisation's ε₁ first rises through zero at 2.35 eV, but with an ε₂ of 6.0 that is too damped to count as a plasmon. The lowest zero that is sharp, or has little loss, is the plasmon at 12.02 eV.", "Up to 8 eV, the mean ε₂ of the transitions between bands has a local peak of 9.3 at 4.1 eV. For light polarised along b, the ε₂ of the transitions between bands is already over 1 at 0.3 eV, the lowest energy that is looked at, so no onset is given. A clear window, in which it stays under 1 just above the plasmon, is looked for only where the plasmon lies under 5 eV.", "At 633 nm, depending on the polarisation, it reflects 41% along a, 51% along b and 47% along c, a contrast of 10 points.", "Between 0.5 and 5 eV, a small sphere of it in water absorbs with its most prominent peak at 1.90 eV, where its cross-section for each volume is 39 μm² per μm³ and ε is −3.9 + 4.9i for the polarisation that absorbs most. By 5 eV that cross-section has risen further, to 57. The sphere's plasmon needs ε₁ near −3.5 and a small ε₂.", "From 5.51 eV to 6.21 eV, ε₁ is negative for one polarisation and positive for another, and that is the widest of several such stretches. But to count as hyperbolic it has to be larger in size than ε₂ in both, and no such range is 0.05 eV wide. Within that stretch it comes nearest at 5.59 eV, where ε is 0.20 + 6.2i along a, 0.23 + 6.4i along b and −0.22 + 6.7i along c."]}, "run_times": {"this_property": ["r²SCAN single point with independent-particle optics (12 atoms, 240 k-points, 120-point k-mesh for the optics, 203 bands, k·p interpolation between the k-points): 2.6 min on 4 vCPUs (AMD EPYC)."]}}